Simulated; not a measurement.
{"molecule": "Pt(CO)2(NMe3)", "what": "The cross section and rate for the ionisation of dicarbonyl(trimethylamine)platinum by electrons, with its polarisability, in the gas", "formula": "C5H9NO2Pt", "ligands": {"CO": "carbonyl", "NMe3": "trimethylamine"}, "about": "Each species is calculated as one molecule in vacuum, in its lowest form found. Molecules are chosen to fill series, and some have never been made.", "series": ["The ions of Pt(CO)2L (L neutral), in the gas"], "method": {"structure": "The lowest form found of the neutral, a singlet, from starts that the learned potential OrbMol-v2 proposed. It was relaxed in ωB97X-D3(BJ), in PySCF.", "cross_section": "The binary-encounter-Bethe (BEB) model of Kim and Rudd (Phys. Rev. A 50, 3954), a formula with no fitted constant, on the binding and kinetic energies of Hartree–Fock orbitals from PySCF 2.15.1. Those are in def2-TZVP. The level with the largest share (96%) of the orbital that ωB97X-D3(BJ)'s ion lacks is moved to ωB97M-V's vertical ionisation energy, as is any that lies above that, and the others keep Hartree–Fock's energies, which are often too deep. The rates depend strongly on those levels, so they're rougher than the peak. It's the total over all the ions that a collision gives, but leaves out excitation followed by autoionisation. Orbitals of like energies are listed together. Atoms beyond Ne have that basis uncontracted, and SBKJC core potentials, after Huo and Kim (Chem. Phys. Lett. 319, 576). Ionisation from those cores is left out.", "on_G₀W₀'s_levels": "The same sum, on ωB97X-D3(BJ)'s orbitals in that basis, with their binding energies from PySCF's G₀W₀ (density-fitted, by analytic continuation), and with no level moved. Each estimates a band of the photoelectron spectrum, without spin–orbit coupling, though beyond about 20 eV a real band often breaks up into satellites. Levels that DFT puts deeper than 40 eV only keep DFT's energies, and are marked so. A level's make-up is Löwdin's, in the free atoms' orbitals.", "dipole_and_polarisability": "ωB97M-V without its VV10 term, in PySCF, with all electrons in x2c-TZVPPall and diffuse functions. The polarisability is the electronic part alone, from the dipole in small static fields."}, "checks_against_measurements": ["On 1 measured peak cross section of a transition metal's compound, BEB on Hartree–Fock's levels is off by 0.30 Å² (2.0%), but that is too few to judge. BEB on G₀W₀'s levels is off by 9.7%.", "The rates, and the cross sections away from the peak, aren't checked.", "On 23 measured first photoelectron bands of transition metals' compounds (mostly closed shells), G₀W₀ is off by a mean of 0.25 eV (2.6%) and at most 0.7 eV, which passes the limit of 5% that was set beforehand. Their deeper levels aren't checked.", "On 16 measured polarisabilities (of hydrides, halides, three metallocenes and OsO4), ωB97M-V is off by a mean of 0.31 Å³ (3.6%), which passes the limit of 6% that was set beforehand, as do its trends. It had no case like this one, so this counts as unchecked."], "vertical_ionisation_energy_eV": {"ωB97M-V": 7.99, "PBE0-D3(BJ)": 7.93, "r²SCAN-D4": 7.87, "B2GP-PLYP-D3(BJ)": 8.18}, "Hartree–Fock_orbitals_[binding_eV,kinetic_eV,electrons]": [[8.7, 52.3, 2, "moved to the ionisation energy"], [9.1, 54.2, 2], [9.9, 54.0, 2], [10.7, 62.3, 2], [11.1, 60.3, 2], [12.6, 44.0, 2], [14.5, 35.5, 4], [14.9, 29.5, 2], [15.7, 28.2, 4], [16.7, 52.1, 8], [17.4, 52.4, 2], [18.0, 31.5, 4], [18.4, 43.7, 2], [18.9, 38.0, 2], [21.3, 68.6, 2], [21.7, 61.3, 2], [22.9, 38.4, 2], [26.7, 36.8, 4], [34.5, 46.4, 2], [40.2, 77.2, 4], [69.9, 63.6, 6], [119.8, 48.9, 2], [307.8, 436.1, 10], [424.8, 602.0, 2], [561.2, 794.4, 4]], "BEB_cross_section_Å²": {"8 eV": 0.00099, "10 eV": 0.433, "12 eV": 1.34, "15 eV": 2.96, "20 eV": 6.85, "30 eV": 13.6, "50 eV": 19.7, "70 eV": 21.4, "100 eV": 21.4, "200 eV": 17.6, "500 eV": 10.7, "1000 eV": 6.56}, "its_peak": {"eV": 82, "Å²": 21.6}, "BEB_rate_coefficient_for_Maxwellian_electrons_m³_per_s": {"kT = 2 eV": {"value": 6.9e-16, "with_the_methods'_highest_and_lowest_ionisation_energies": [6.5e-16, 7.2e-16]}, "kT = 3 eV": {"value": 4.6e-15, "with_the_methods'_highest_and_lowest_ionisation_energies": [4.4e-15, 4.7e-15]}, "kT = 5 eV": {"value": 2.7e-14, "with_the_methods'_highest_and_lowest_ionisation_energies": [2.7e-14, 2.7e-14]}, "kT = 10 eV": {"value": 1.4e-13, "with_the_methods'_highest_and_lowest_ionisation_energies": [1.4e-13, 1.4e-13]}}, "on_G₀W₀'s_levels": {"G₀W₀_levels_[binding_eV,kinetic_eV,electrons,make-up]": [[8.0, 54.4, 2, "40% Pt 5d, 21% N 2p"], [8.2, 54.7, 2, "54% Pt 5d"], [8.6, 52.7, 2, "77% Pt 5d"], [8.9, 61.8, 2, "93% Pt 5d"], [9.7, 60.8, 2, "83% Pt 5d"], [11.4, 45.0, 2, "34% N 2p, 29% Pt 5d"], [13.7, 35.8, 4, "51% C 2p, 30% H 1s"], [14.1, 30.3, 2, "57% C 2p, 41% H 1s"], [14.8, 29.2, 4, "58% C 2p, 34% H 1s"], [14.8, 54.3, 2, "51% O 2p, 28% C 2p"], [15.1, 52.8, 8, "57% O 2p, 30% C 2p"], [16.1, 57.7, 2, "42% O 2p"], [16.8, 32.3, 4, "49% C 2p, 22% H 1s"], [17.1, 30.2, 2, "44% C 2p, 23% N 2p"], [18.3, 67.9, 2, "46% O 2p, 24% C 2s"], [18.6, 56.4, 2, "31% C 2s, 24% O 2p"], [20.6, 39.3, 2, "36% H 1s, 24% C 2s"], [23.7, 38.0, 4, "47% C 2s, 30% H 1s"], [29.5, 47.3, 2, "44% N 2s, 25% C 2s"], [33.9, 78.4, 4, "58% O 2s"], [62.6, 64.3, 6, "99% Pt 5p", "DFT's"], [108.4, 50.2, 2, "97% Pt 5s", "DFT's"], [281.5, 435.5, 10, "99% C 1s", "DFT's"], [393.8, 601.5, 2, "100% N 1s", "DFT's"], [524.5, 793.7, 4, "100% O 1s", "DFT's"]], "BEB_cross_section_Å²": {"10 eV": 0.918, "12 eV": 2.25, "15 eV": 4.38, "20 eV": 9.51, "30 eV": 17.2, "50 eV": 23.7, "70 eV": 25.3, "100 eV": 24.9, "200 eV": 20.2, "500 eV": 12.1, "1000 eV": 7.41}, "its_peak": {"eV": 78, "Å²": 25.4}, "BEB_rate_coefficient_for_Maxwellian_electrons_m³_per_s": {"kT = 2 eV": 1.1e-15, "kT = 3 eV": 7e-15, "kT = 5 eV": 3.8e-14, "kT = 10 eV": 1.8e-13}, "agreement": "Its first level, at 8.00 eV, is 1% below ωB97M-V's vertical ionisation energy without its spin–orbit shift. Its peak is 17% above that on Hartree–Fock's levels, and its rate at kT = 3 eV is 53% above theirs."}, "in_ωB97M-V": {"dipole_moment_D": 5.39, "mean_polarisability_Å³": 17.2}, "atoms_in_ωB97X-D3(BJ)_Å": "Pt 0.000 0.000 0.000; C 0.433 1.345 1.256; O 0.836 2.110 2.010; C 1.146 -1.264 -0.813; O 1.948 -1.972 -1.227; C -2.366 -0.724 -1.943; N -2.236 -0.116 -0.611; C -2.914 -0.949 0.392; C -2.818 1.233 -0.625; H -1.813 -0.122 -2.676; H -3.429 -0.783 -2.251; H -1.938 -1.735 -1.928; H -2.800 -0.493 1.385; H -3.993 -1.051 0.162; H -2.456 -1.947 0.411; H -2.267 1.863 -1.337; H -3.885 1.203 -0.921; H -2.733 1.681 0.374", "run_times": ["ωB97X-D3(BJ) relaxations of a neutral species, with its vibrations, and its single points in four functionals and with spin–orbit coupling, and its ions at that structure, its Hartree–Fock orbitals and its dipole in small fields, in PySCF (18 atoms): 1,099 s on 8 vCPUs (AMD EPYC).", "ωB97X-D3(BJ) single points of a neutral and its cation, with the neutral's Hartree–Fock orbitals and G0W0 levels, in PySCF (18 atoms): 180 s on 8 vCPUs (Intel Xeon)."]}